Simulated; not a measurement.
{"formula": "Li2NbO3", "space_group": "C2/m", "property": "large polarons", "method": {"name": "r²SCAN, by Fröhlich's model and Feynman's solution of it, from the band masses, the Born charges and the vibrations at Γ", "program": "dft", "known_error": "In our tests on six simple semiconductors and halides, the electrons' coupling lay within 20% of the value that follows from measurements in five (listed by Devreese, arXiv:cond-mat/0004497) and was half of it in CuCl (whose measured phonon we took from memory), and holes, edges of d or f bands and compounds of Pb, Bi or Po weren't tested."}, "notes": ["Masses are in electron masses, at the polar phonons' energy from each band edge, and α is the Fröhlich coupling. The model leaves out short-range forces, which can trap a carrier whatever its α.", "Here k is in the reciprocal vectors of the cell that is given."], "caution": "Some of these results are doubtful; see the notes after them.", "values": {"electron_frohlich_coupling": 3.08, "electron_polaron_binding_meV": 223, "electron_polaron_mass_m_e": 4.5, "hole_frohlich_coupling": 3.49, "hole_polaron_binding_meV": 258, "hole_polaron_mass_m_e": 5.8, "mean_longitudinal_polar_phonon_meV": 70}, "structure": {"cell": {"a": 5.215, "b": 8.829, "c": 5.223, "beta": 107.83}, "sites": [["Li", "2a", 0, 0, 0], ["Li", "2d", 0, 0.5, 0.5], ["Li", "4g", 0, 0.3435, 0], ["Nb", "4h", 0, 0.1494, 0.5], ["O", "4i", 0.2538, 0, 0.7631], ["O", "8j", 0.237, 0.1733, 0.2733]], "relaxed_in": "r²SCAN", "starting_structure": "a calculated one from the Open Quantum Materials Database"}, "ground_state": {"method": "r²SCAN", "program": "dft", "energy_above_hull_meV_per_atom": 76, "magnetic_order": "none"}, "notes_on_the_results": {"notes": ["ε∞ is 5.14 and ε₀ is 21.4, and 1/ε∞ − 1/ε₀, as a mean over directions, is 0.152. The longitudinal polar modes that screen most lie between 43 and 93 meV.", "Electrons, at the zone-boundary point k = (0.5, 0.5, −0.5): the conductivity mass is 2.2, and α uses ⟨√m⟩² = 2.1. Summed over the polar modes, α is 3.08, and with a mean phonon of 69 meV the length √(ħ/2mω) is 5.1 Å. The polaron is bound by 223 meV, and its mass is 4.5. So heavy a carrier, with so short a length, may really be a small polaron, which this model doesn't describe.", "Holes, at the zone-boundary point k = (0, 0, 0.5): the conductivity mass is 2.4, and α uses ⟨√m⟩² = 2.5. Summed over the polar modes, α is 3.49, and with a mean phonon of 70 meV the length √(ħ/2mω) is 4.7 Å. The polaron is bound by 258 meV, and its mass is 5.8. With the band's anisotropy, the coupling adds to the polaron's mass, to first order, as α = 4.01 would in a round band. By direction and band, the masses run from about 1.4 to 9.0 or more, so one mass stands for them only roughly. So heavy a carrier, with so short a length, may really be a small polaron, which this model doesn't describe. The band is no ellipsoid, and by a rough estimate its warping could change the polaron's mass by a tenth to a fifth.", "Each band within 0.12 eV of an edge is calculated out to 0.4 Å⁻¹ from it, and interpolated smoothly between the calculated directions. The conductivity mass is from the carriers' mean squared speed in those bands, by Boltzmann's weights. Their kT is set to two fifths of the phonons' energy, so that a parabolic band's current would be carried at that energy.", "For the coupling and the range of masses, a band is taken as a parabola in each direction, which understates α and the polaron's mass where it flattens further out. Where it doesn't reach the phonons' energy, the parabola is fitted where it comes nearest to that, and is rough. In the coupling, a split-off band counts by its Boltzmann factor at 300 K, or is left out if it's over 0.04 eV away and flat in some direction. A polaron's mass is the conductivity mass times the factor that Feynman's whole solution gives for the ellipsoid that best fits its band.", "With so narrow a calculated gap, ε∞ and a light band's mass can be far off, and the polarons' values with them.", "The remaining notes are on the crystal's structure and ground state.", "At its size, the gap in r²SCAN is typically 20 to 40% too narrow, by our tests, and can be under half the real one."]}, "run_times": {"this_property": ["r²SCAN DFPT Γ-point phonons, permittivity and Born charges with their ground state (12 atoms, 216 k-points, further k-points of its own for the field's response): 41 s on 16 vCPUs (Intel Xeon).", "r²SCAN single point with band energies, 2 runs (12 atoms, 216 k-points): 7 s (bands at 189 k-points) and 7 s (bands at 105 k-points) on 16 vCPUs (Intel Xeon).", "r²SCAN single point with band energies (12 atoms, 216 k-points, bands at 8 k-points): 6 s on 4 vCPUs (AMD EPYC).", "Together these used 15 vCPU-minutes."]}}